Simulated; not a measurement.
{"formula": "BaMnRuO6", "space_group": "P312", "property": "band gap and magnetic moments under pressure", "method": {"name": "r²SCAN+U (U = 1.7 eV on Mn), from cells of slightly less and more volume with the shape and atoms relaxed, at 0 K", "program": "dft", "known_error": "In our tests of r²SCAN on nine mostly stiff crystals without moments, the gap's dE/d ln V was on average 1.0 eV from the measured one and its dE/dP 7 meV per GPa, though a soft crystal's error per GPa can be many times that, and those tests say nothing of a magnet's slopes."}, "notes": ["The remaining notes are on the crystal's structure and ground state.", "r²SCAN+U can choose the wrong magnetic order, or give one to a crystal that really has none."], "caution": "Some of these results are doubtful; see the notes after them.", "structure": {"cell": {"a": 5.099, "c": 5.702}, "sites": [["Ba", "1a", 0, 0, 0], ["Mn", "1d", "1/3", "2/3", 0.5], ["Ru", "1f", "2/3", "1/3", 0.5], ["O", "6l", 0.0029, 0.3945, 0.6874]], "relaxed_in": "r²SCAN+U (U = 1.7 eV on Mn)", "starting_structure": "a calculated one from the Alexandria database"}, "values": {"gap_slope_with_pressure_meV_per_GPa": 1.0, "gap_slope_with_log_volume_eV": -0.1, "least_direct_gap_slope_with_log_volume_eV": -0.33, "log_moment_slope_with_log_volume": 0.34, "hydrostatic_bulk_modulus_GPa": 92.3}, "ground_state": {"method": "r²SCAN+U", "program": "dft", "energy_above_hull_meV_per_atom": 14, "band_gap_eV": 0.14, "magnetic_order": "ferrimagnetic", "kind_of_order_is_decided_in_this_method": false}, "notes_on_the_results": {"notes": ["With 1% less and more volume (steps of 0.01 in ln V), and the shape and atoms relaxed, in the same magnetic order, the pressure changes by +0.94 and −0.90 GPa, which is a bulk modulus of 92.3 GPa. Each 1% of volume changes a by 0.19% and c by 0.63%.", "The r²SCAN+U gap changes by +1 meV when squeezed and by −1 meV when stretched, so dE/d ln V is −0.10 eV and dE/dP is 1.0 meV per GPa.", "The least direct gap changes by +3 meV when squeezed and by −3 meV when stretched, so its dE/d ln V is −0.33 eV and its dE/dP is 3.6 meV per GPa.", "The integral of the spin density's size, which is 0.55 μB per atom, changes by −0.34% when squeezed and by +0.33% when stretched, so d ln m/d ln V is 0.34. The net moment doesn't change.", "A slope of under 1 eV in the volume is within the method's error, so even its sign is unsure.", "The remaining notes are on the crystal's structure and ground state.", "The magnetic order is undecided, since the lowest states are too close to rank with confidence.", "A distortion to a lower symmetry strains the crystal by up to 1.8% and shifts atoms by up to 0.05 Å, which is averaged out in the structure that is given.", "The crystal has moments on Ru, which has no U, and in our tests on such compounds so narrow a gap in r²SCAN+U was typically a seventh of HSE06's.", "The ground state leaves out spin–orbit coupling, which is strong on Ru, and can change or remove the moments, and with them the order and any gap."]}, "run_times": {"this_property": ["r²SCAN+U relaxation in a fixed cell, 7 runs (9 atoms, 300 k-points, spin-polarised): from 8 s (1 step) to 44 s (7 steps) on 16 vCPUs (AMD EPYC), summing to 3.5 min.", "r²SCAN+U single point with band energies, 3 runs (9 atoms, 300 k-points, bands at 279 k-points, spin-polarised): 28 to 37 s each on 16 vCPUs (AMD EPYC), summing to 94 s.", "Together these used 81 vCPU-minutes."]}}